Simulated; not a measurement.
{"film": "amorphous In–Mg–Zn oxide (In:Mg:Zn = 3:1:2)", "defect": "one added H", "series": "Added H atoms in amorphous In–Mg–Zn oxide (In:Mg:Zn = 3:1:2), from site to site", "method": "Plane-wave PAW DFT in our DFT code, at the one k-point (¼, ¼, ¼) and at the film's own fixed lattice. r²SCAN found the structures, with the middle of a smooth cutoff at 330 eV in the searches and then at 540 eV. HSE06, DD-PBE0 and HISS are single points at those structures, at 510 eV. DD-PBE0 has 1/ε∞ = 0.265 of exact exchange, by the film's calculated ε∞, and HISS is a double range-separated hybrid. An even number of electrons was relaxed without spin, and then tested for a lower magnetic state in r²SCAN, but in the hybrids only at saddles with a narrow gap. \"HSE06, relaxed\" is no single point, but has each structure converged again in HSE06. At each charge DFT relaxed starting structures about the site, and for a full shell that stayed there a learned potential proposed more. The lowest form at the site was taken, which needn't be the lowest in the cell. Where hops were searched, it then settled, step by step, into any lower minimum that it reaches with its electrons kept, either over less than 0.2 eV or, if that minimum is no hop away, by a way no higher than its lowest hop. Values are for the settled form unless they say otherwise. H was searched throughout one sphere, of radius 3.5 Å about an O, so its forms lie at different places. At +1 it's a hydroxyl. At −1 it was searched as H⁻ on metal, and separately as a hydroxyl beside two electrons that metals trap within 4.2 Å of the H, and a level takes the lower of those in each method unless it says otherwise. That second search mostly began by drawing two metals together as the O between them made way, or by making room for a lone pair on any Sn, Sb or Ge. It had no learned potential, hops or settling, so how fast its form arises is unknown, and charge 0 wasn't started from it. A formation energy has the Fermi level at the conduction edge, counts O from ½O₂ and H from ½H₂ at rest, and has Kumagai and Oba's correction for a charge's images. A level (q/q′) is the Fermi level at which those charges tie. Levels are counted from the same method's conduction edge in the perfect cell, with its atoms at rest, so a negative one is in the gap and a positive one in the band. That edge is at Γ, from a 2×2×2 mesh. Electrons that spread over more than a quarter of the atoms are the band's, and give no value. Atoms' shares and charges, lengths and harmonic wavenumbers are r²SCAN's. A free energy adds the ideal gas and three modes for each atom that comes or goes, and no other change in the film's vibrations or edges. To see whether the glass itself had relaxed, each full shell's form was undone, with any missing O put back in the best of up to 25 holes. A form one hop away wasn't, and may include such a gain. It's the end of one of the lowest few hops, and others may end lower. A metal counts as bonded to O and to H within 2.65 and 2.45 Å for In, 2.65 and 2.45 Å for Mg and 2.5 and 2.25 Å for Zn. A bond to O is broken or made if it passes that by 0.15 Å on both sides. Coordinates are in Å from the O, the vacant site, the H or the middle of two H.", "film's_making": "The film is modelled by 6 cubic and periodic cells of 162 atoms, with no surface and no hydrogen of their own. They're fully oxidised (In at +3, Mg at +2, Zn at +2), so no cation dopes them, and they have no carriers. A learned potential cooled each from a melt, at 30 K/ps from 1,900 to 700 K, at no pressure. Its cations began mixed at random, and cells so small can't show whether they would separate. 1 more of this film's cells was dropped for beginning to crystallise. r²SCAN relaxed the cells to zero pressure, though a cube keeps a shear stress, mostly of 1 to 2 GPa, and aged them: it put a vacancy (neutral, and +2) or a proton at each O, or a hydride beside each metal atom, relaxed, undid that and relaxed again, and kept forms that were over 0.04 eV lower with no O–O or metal–metal bond. A wider search can still find lower ones. A sputtered or ALD film isn't made so, and its structure may differ.", "known_errors": "A random sample of defects was repeated, across some tens of amorphous oxides of In or Sn with various other cations. At the same structures, 34 r²SCAN levels differed in VASP by 0.03 eV, and 70 formation energies by 0.05 (root mean squares; 2 and 4% of the gap). From each method's conduction edge, 136 levels lay on average 0.53 eV higher in r²SCAN than in the RPA with G₀W₀'s edge, and 0.38 higher in HSE06 (20 and 14% of G₀W₀'s gap). DD-PBE0's and HISS's differed from the RPA's by 2 and 4% of it (root mean squares), though their gaps are 19 and 23% wider. None of those was a one-electron level, or that of a hydroxyl's own search. At 16 sites in ten oxides with other cations than In, Ga and Zn, about 50% more starts were added to r²SCAN's search for a hydroxyl at −1. Fourteen kept their energy within 0.05 eV. One came out 0.09 eV higher, and one 0.74 lower, which lowers its level by about a third of r²SCAN's gap. The following tests are of the same methods in amorphous In–Ga–Zn oxides. At 34 sites r²SCAN's search was repeated with twice the effort and another seed. Of their 60 forms, 49 kept their energy within 0.05 eV. Seven came out lower, by up to 0.4 eV (about 30% of r²SCAN's gap), and four higher, by up to 0.75. Forms in five compositions were relaxed again in cells eight times as large, in r²SCAN at the lower cutoff and with no new search. Some bare vacancies then gave their electrons to the band, and fell by 0.4 to 1.5 eV (30% of r²SCAN's gap or more), so the small cell can hold forms that a film wouldn't. They were all three neutral ones whose filled level lay within 0.3 eV of the conduction edge, three of 13 from there to 0.7, and seven of nine at +1 within 0.6, but none of 13 deeper forms. With electrons kept at the defect, 39 levels moved by 0.05 eV (root mean square; 4% of that gap), and 81 formation energies by 0.06, but 20 others, in which more than five atoms move over 0.5 Å, by 0.18 (15%). Those tests were made before the hydroxyl was searched at −1. With about twice the starts its energy stayed within 0.05 eV at 17 of 24 sites, fell at six, by up to 0.3 eV (about 25% of r²SCAN's gap), and rose at one, by 0.4. A site then also starts from the whole cell's other minima, which lowered about one in eight, by a median of 0.3 eV and up to 1.2. Others may be missed by as much. In cells eight times as large, 20 forms with two electrons trapped beside one H were relaxed again too. Five of the nine whose filled level lay over r²SCAN's conduction edge or within 0.3 eV of it gave them to the band, but none of 11 deeper ones. With their electrons kept, their levels moved by 0.05 eV (root mean square; 3% of r²SCAN's gap). With the hydroxyl, 13 r²SCAN levels differed in VASP by 0.02 eV (2% of the gap), and 11 lay on average 0.57 eV over the RPA's, HSE06's 0.36 over, DD-PBE0's 0.04 under and HISS's 0.06 over (19, 12, 1 and 2% of G₀W₀'s gap). The correction for images puts its whole charge at the H, which by a model of two point charges lowers its level by about 0.02 eV.", "lab_check": "Nothing that this method gives for defects in this film has been checked against measurements. Against six measured amorphous oxides with Sn or Mg, HSE06's gaps were on average 31% too narrow, and HISS's and DD-PBE0's 12 and 15% off (root mean squares). What follows is of the same method in oxides of In, Ga and Zn alone. We found no measured thermodynamic level or formation energy of this defect in an amorphous film, so those and their trends with composition are unchecked. r²SCAN and HSE06 make H a shallow donor in crystalline ZnO, In₂O₃ and β-Ga₂O₃, as H or muonium is observed to be, while DD-PBE0 and HISS put its (+1/−1) level 0.3 eV under β-Ga₂O₃'s conduction edge. In dense amorphous InGaZnO₄ each method makes the lowest H⁺ stabler than the lowest H⁻ up to the conduction edge, in all eight cells, and in HSE06 no neutral atom was stable at any of 58 sites, as measured carriers and muons imply. A hydroxyl beside two trapped electrons, which was searched after that check, is stabler than the cell's lowest H⁺ at the edge in one of them in DD-PBE0 and HISS, and in none in r²SCAN or HSE06. With no bar set, H⁻'s filled level there (at the 50 or so sites where it stood out from the valence band) was on average 27% shallower in HSE06 than a measured state that grows with H but may be OH's, and 3 to 6% deeper in HISS and DD-PBE0. Five of hydrogen's harmonic wavenumbers in crystalline ZnO and In₂O₃ were 5.3% from measured ones in r²SCAN (root mean square, with the stretches' anharmonicity taken out), which just misses our bar of 5%. HSE06's gap of amorphous InGaZnO₄ is 21% under measured ones, and DD-PBE0's and HISS's are 8 to 9% over.", "cell": {"atoms": "In36 Mg12 Zn24 O90", "side_Å": 12.73, "film's_density_g/cm³": 5.93}, "site": "cell 3, site 80, an O that was chosen at random, apart from its cell's others", "cell's_gap_eV": {"r²SCAN": 1.0, "HSE06": 2.03, "DD-PBE0": 2.86, "HISS": 2.89, "HSE06, relaxed": 2.09}, "calculated_static_permittivity_in_the_correction": 13.3, "charges": [{"charge": "+1", "starting_structures": "54, of which 11 went to another place or bonding", "hydrogen_is": "a hydroxyl", "hydrogen": [{"nearest_O_Å": 1.018, "next_O_Å": 1.56, "between_those_O_Å": 2.55, "nearest_O's_metals": "In at 2.14 Å (5 O), In at 2.22 Å (6 O), Mg at 2.36 Å (6 O)", "Bader_charge_e": 0.63}], "from_the_chosen_site_Å": 4.92, "film's_change": {"furthest_move": "In by 0.90 Å", "move_over_0.5_Å": "1 In and 2 O", "bonds_broken": "1 In–O and 1 Zn–O", "bonds_made": "1 In–O"}, "atoms_within_3.5_Å_xyz": "H 0.00 0.00 0.00; O -0.98 -0.17 -0.20; O 1.48 -0.20 0.46; In -0.36 -1.71 -1.68; O 0.53 2.42 -0.31; Mg -1.39 1.98 0.68; Zn 2.22 1.54 0.04; In 1.13 0.34 2.44; O 0.43 0.25 -2.76; O -0.55 1.50 2.47; In -2.50 0.40 -1.60; Mg 2.46 -1.78 0.05; O 1.68 -2.12 -1.71; O -0.67 -3.33 -0.28; O -2.18 2.40 -1.16; O 0.88 -1.72 2.85; In 0.70 2.39 -2.43", "H's_wavenumbers_cm⁻¹": [2697, 1226, 852], "formation_energy_eV": {"r²SCAN": -1.24, "HSE06": -1.21, "DD-PBE0": -0.87, "HISS": -1.01, "HSE06, relaxed": -1.17}, "of_which_the_images'_correction_in_r²SCAN_eV": 0.1, "to_add_for_a_free_energy_eV": {"for its H, against 0.05 bar of H₂": {"100 °C": 0.41}}}, {"charge": "0", "searched_without": "any start from the hydroxyl beside trapped electrons, which with one electron may be a form too, and the lowest", "starting_structures": "2, of which 2 gave electrons to the conduction band", "no_form": "r²SCAN found none here, and the hybrids weren't tried."}, {"charge": "−1", "searched_as": "H⁻ on metal", "starting_structures": "45, of which 7 went to another place or bonding and 16 gave electrons to the conduction band", "hydrogen_is": "H on metal", "hydrogen": [{"nearest_O_Å": 2.485, "its_metals": "In at 1.88 Å (5 O), In at 2.02 Å (5 O)", "Bader_charge_e": -0.47}], "from_the_chosen_site_Å": 3.15, "film's_change": {"furthest_move": "O by 0.53 Å", "move_over_0.5_Å": "1 O", "bonds_broken": "1 In–O", "bonds_made": "1 In–O"}, "atoms_within_3.5_Å_xyz": "H 0.00 0.00 0.00; In -0.51 1.81 0.13; In 0.46 -0.36 -1.93; O 1.09 -2.05 -0.89; O -0.63 1.56 -2.04; O 1.61 0.18 2.14; O 1.56 2.27 0.36; O -2.52 1.26 -0.13; In 2.89 0.40 0.53; O 2.65 0.29 -1.55; O -1.56 -1.40 -2.27; Mg 1.50 -2.44 1.19; O -0.69 2.37 2.32", "H's_wavenumbers_cm⁻¹": [1382, 971, 642], "highest_filled_Kohn–Sham_level_with_over_8%_on_H,_where_near_or_over_the_valence_edge_eV": {"r²SCAN": -0.92, "HSE06": -1.69, "DD-PBE0": -2.5, "HISS": -2.47, "HSE06, relaxed": -1.74}, "formation_energy_eV": {"r²SCAN": 1.47, "HSE06": 1.36, "DD-PBE0": 0.99, "HISS": 0.96, "HSE06, relaxed": 1.32}, "of_which_the_images'_correction_in_r²SCAN_eV": 0.11, "to_add_for_a_free_energy_eV": {"for its H, against 0.05 bar of H₂": {"100 °C": 0.3, "250 °C": 0.42}}}, {"charge": "−1", "searched_as": "a hydroxyl beside two trapped electrons", "starting_structures": "97, of which 60 gave electrons to the conduction band, 15 went to another place or bonding and 8 trapped their charge elsewhere in the film", "hydrogen_is": "a hydroxyl", "hydrogen": [{"nearest_O_Å": 0.983, "next_O_Å": 1.76, "between_those_O_Å": 2.72, "nearest_O's_metals": "In at 2.18 Å (5 O), In at 2.24 Å (5 O), In at 2.27 Å (6 O)", "Bader_charge_e": 0.6}], "trapped_electrons": {"of_the_highest_filled_level": "In with 3 O has 21% (and gains 0.76 e), Zn with 3 O has 15% (and gains 0.32 e)", "closest_of_those_metals": "In–Zn at 2.56 Å, against 2.93 in the perfect film"}, "from_the_chosen_site_Å": 1.03, "film's_change": {"furthest_move": "O by 1.64 Å", "move_over_0.5_Å": "10 O, 3 In, 3 Zn and 1 Mg", "bonds_broken": "8 In–O and 5 Zn–O", "bonds_made": "7 In–O, 1 Mg–O and 3 Zn–O"}, "atoms_within_3.5_Å_xyz": "H 0.00 0.00 0.00; O -0.39 -0.49 0.76; O 0.97 0.41 -1.42; Zn 1.31 1.80 0.00; Zn -0.23 -0.94 -2.31; In 0.66 -2.46 0.48; O -1.98 -0.16 -1.74; In -2.40 -1.28 0.06; O -0.78 -2.55 -1.11; In -0.07 -0.34 2.91; O -0.42 2.90 -0.26; In -2.05 1.91 -1.23; O 2.58 -1.66 0.34; O -1.34 1.45 2.65; O 3.12 1.08 0.25; In 3.01 -0.38 -1.34; O -3.37 0.68 0.35", "H's_wavenumbers_cm⁻¹": [3304, 1014, 793], "trapped_electrons'_Kohn–Sham_level_eV": {"r²SCAN": -0.24, "HSE06": -0.83, "DD-PBE0": -1.59, "HISS": -1.35, "HSE06, relaxed": -0.9}, "formation_energy_eV": {"r²SCAN": 0.77, "HSE06": 0.64, "DD-PBE0": 0.3, "HISS": 0.54, "HSE06, relaxed": 0.58}, "of_which_the_images'_correction_in_r²SCAN_eV": 0.05, "relaxed_at_+1,_in_r²SCAN_at_the_lower_cutoff": {"over_the_form_given_at_+1_eV": 1.17, "film's_furthest_atom_from_its_first_place_Å": 1.19}}], "level_(+1/−1)_from_the_conduction_edge_eV": {"r²SCAN": 1.0, "HSE06": 0.92, "DD-PBE0": 0.59, "HISS": 0.78, "HSE06, relaxed": 0.87}, "that_level_with_each_form_at_−1_eV": {"searched as H⁻ on metal": {"r²SCAN": 1.36, "HSE06": 1.28, "DD-PBE0": 0.93, "HISS": 0.99, "HSE06, relaxed": 1.25}, "searched as a hydroxyl beside two trapped electrons": {"r²SCAN": 1.0, "HSE06": 0.92, "DD-PBE0": 0.59, "HISS": 0.78, "HSE06, relaxed": 0.87}}, "stable_charge_at_the_conduction_edge,_before_any_hop": {"r²SCAN": "+1", "HSE06": "+1", "DD-PBE0": "+1", "HISS": "+1", "HSE06, relaxed": "+1"}, "those_methods_agree_on_it": true, "notes": ["At charge +1, it settled outside the places or the bonding that were searched, and the values are for where it went.", "In the second form at −1, in r²SCAN, the highest filled level lies over the conduction edge or within 0.3 eV of it, so in a larger cell the band may take its electrons.", "In the second form at −1, the film doesn't go back once the defect is undone, but in r²SCAN stays 0.15 eV over where it began."], "note_on_the_runs": "A run of rough relaxations has up to four, with the time of all and the steps of the longest.", "run_times": ["rough r²SCAN relaxations of a search, in our DFT code, 59 runs (162 to 163 atoms): 75 to 1,724 s each on 4 vCPUs (AMD EPYC, Intel Xeon).", "relaxations with a learned potential, and not DFT, 2 runs (163 atoms): 7 s each on one shared H100.", "r²SCAN relaxation and single point, in our DFT code, 5 runs (162 to 163 atoms): 155 to 596 s each on 8 vCPUs (AMD EPYC, Intel Xeon).", "single points in HSE06, DD-PBE0, HISS, with the search for lower states, in our DFT code, 3 runs (163 atoms): 38 to 68 s each on one H100.", "HSE06 relaxation and single point, in our DFT code, 3 runs (163 atoms): 27 to 33 s each on one H100.", "r²SCAN force constants by finite differences, in our DFT code, 3 runs (163 atoms): 343 to 582 s each on 8 vCPUs (AMD EPYC, Intel Xeon).", "the molecule H₂ in each method, in our DFT code (2 atoms): 104 s on one H200.", "single points in HSE06, DD-PBE0, HISS, with the search for lower states, in our DFT code (162 atoms): 712 s on 16 vCPUs (AMD EPYC).", "HSE06 relaxation and single point, in our DFT code (162 atoms): 355 s on 16 vCPUs (AMD EPYC).", "single points in r²SCAN, HSE06, DD-PBE0, HISS, with the search for lower states, in our DFT code (162 atoms): 4,771 s on 32 vCPUs (Intel Xeon).", "single points in HSE06, with the search for lower states, in our DFT code (162 atoms): 46 s on one H100."]}